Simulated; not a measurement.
{"formula": "Si", "space_group": "Fd-3m", "property": "point defect", "of": {"defect": "Sn on Si's site"}, "method": {"name": "HSE06 supercell at one k-point, with the atoms relaxed from where r²SCAN left them after a search in PBEsol, and corrected for its size, with r²SCAN's changes of energy in a larger supercell of 128 atoms", "program": "VASP 6.6.1, with our DFT code for the band gap and the permittivities, and pydefect 0.10.1 for the correction", "known_error": "This sort of defect wasn't checked systematically, but donors' levels deeper than 0.1 eV were 0.3 eV from measured ones on average, and anion vacancies' 0.5 eV; those tests had no larger supercell and no relaxation in the hybrid. This method failed a later check on impurities of many sorts, though it would have passed without the cases in Ge. It missed 11 of 52 measured levels, and we allowed at most a fifth. With each missed one put at a band edge, it was off by 17% of the gap on average, and a guess of mid-gap by 24%. That leaves out 54 more, which it hadn't settled or hadn't been run for. Of the 33 in hosts other than Ge it missed 2, and was off by 9%, against that guess's 24%."}, "notes": ["Only the nearest neighbours are listed, so longer bonds may be left out."], "structure": {"origin_choice": 2, "cell": {"a": 5.444}, "sites": [["Si", "8a", 0.125, 0.125, 0.125]], "relaxed_in": "r²SCAN", "starting_structure": "a measured one from the Crystallography Open Database"}, "values": {"host_band_gap_eV": 1.15, "stable_charges": [0], "transition_levels": []}, "ground_state": {"method": "r²SCAN", "program": "our DFT code", "energy_above_hull_meV_per_atom": 0, "magnetic_order": "none"}, "notes_on_the_results": {"notes": ["Charges from +2 to −2 were calculated, in a supercell of 54 atoms whose images lie 11.5 Å apart. There, at one mean-value k-point, away from Γ, VASP relaxed 13 defect structures with PBEsol, and then, with r²SCAN, the best at each charge that the defect held. A relaxation stops, often at its first step in the second functional, once it is predicted to gain under 4 meV more in the first or 8 meV in the second, and that gain is counted. One that runs out of steps may have up to 50 meV left. The size correction (after Kumagai and Oba) uses a static permittivity of 11.7.", "VASP then relaxed the perfect cell and one of the defect's structures in HSE06, on the same lattice. The perfect cell's atoms hardly moved. The valence-band top is the perfect cell's highest level, moved by r²SCAN's step from its k-point to the true top, and the gap of 1.1 eV is HSE06's by our DFT code.", "With r²SCAN, VASP also relaxed the states that are stable or nearly so in a larger supercell, of 128 atoms whose images lie 15.4 Å apart, and corrected them likewise. That changed their energies by −0.06 eV at 0. HSE06 wasn't run in that cell, and its energies at those charges are given the same changes.", "The defect is neutral at every Fermi level, with no level found in the gap. No positive state was found to be stable in the gap. No negative state was found to be stable in the gap.", "Counting from the valence-band top, the study from r²SCAN's energies, in the same gap, has no level in the gap.", "At a charge of 0, it has 4 Si at 2.52 Å, where Si had 4 Si at 2.36 Å.", "The defect's own relaxation in HSE06 gained 0.00 eV at 0.", "The remaining notes are on the crystal's structure and ground state.", "At its size, the gap in r²SCAN is typically 20 to 40% too narrow, by our tests, and can be under half the real one."]}, "run_times": {"this_property": ["Our DFT code, r²SCAN single point (2 atoms, 6×6×6 k-mesh): 5 s on 4 vCPUs (Intel Xeon).", "Our DFT code, HSE06 single point with band energies (2 atoms, 7×7×7 k-mesh, bands at 3 k-points): 4 s on 16 vCPUs (Intel Xeon).", "Our DFT code, r²SCAN single point with band energies (2 atoms, 432 k-points, bands at 4 k-points): 5 s on 4 vCPUs (Intel Xeon).", "Our DFT code, r²SCAN DFPT Γ-point phonons, permittivity and Born charges with their ground state (2 atoms, 7×7×7 k-mesh, 12×12×12 k-mesh for the density and further k-points of its own for the field's response): 14 s on 4 vCPUs (Intel Xeon).", "pydefect, finite-size charge corrections, 12 runs: 2 to 3 s each on 4 vCPUs (Intel Xeon), summing to 28 s.", "Its runs, timed or not, include those on the perfect crystal, and the semilocal search for the defect's structures."]}}